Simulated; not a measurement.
{"formula": "Ca2CuZn2P3", "space_group": "P6_3/mmc", "property": "point defect", "of": {"defect": "Ca on Zn's site"}, "method": {"name": "HSE06 supercell at one k-point, with the atoms held where r²SCAN left them after a search in PBEsol, and corrected for its size", "program": "VASP 6.6.1, with our DFT code for the band gap and the permittivities, and pydefect 0.10.1 for the correction", "known_error": "This sort of defect wasn't checked systematically, but donors' levels deeper than 0.1 eV were 0.3 eV from measured ones on average, and anion vacancies' 0.5 eV."}, "notes": ["Charges from +2 to −2 were calculated, in a supercell of 112 atoms whose images lie 10.6 Å apart. There, at one mean-value k-point, away from Γ, VASP relaxed 15 defect structures with PBEsol, and then, with r²SCAN, the best at each charge that the defect held. A relaxation stops, often at its first step in the second functional, once it is predicted to gain under 4 meV more in the first or 8 meV in the second, and that gain is counted. One that runs out of steps may have up to 50 meV left. The size correction (after Kumagai and Oba) uses a static permittivity of 16 to 20 by axis.", "VASP then ran HSE06 on one of the defect's structures and on the perfect cell, with the atoms held. Those are the states that were stable in r²SCAN or might become so, and the hybrid hasn't tested any other charge. The valence-band top is the perfect cell's highest level, moved by r²SCAN's step from its k-point to the true top, and the gap of 0.9 eV is HSE06's by our DFT code.", "An electron that might trap itself beside it wasn't sought. Only the nearest neighbours are listed, so longer bonds may be left out."], "caution": "The crystal's structure or ground state is in some doubt; see the notes after the results.", "values": {"host_band_gap_eV": 0.88, "stable_charges": [0], "transition_levels": []}, "structure": {"cell": {"a": 4.015, "c": 21.465}, "sites": [["Ca", "4e", 0, 0, 0.1586], ["Cu", "2c", "1/3", "2/3", 0.25], ["Zn", "4f", "1/3", "2/3", 0.5424], ["P", "2d", "1/3", "2/3", 0.75], ["P", "4f", "1/3", "2/3", 0.0749]], "relaxed_in": "r²SCAN", "starting_structure": "a measured one from the Crystallography Open Database"}, "ground_state": {"method": "r²SCAN", "program": "our DFT code", "energy_above_hull_meV_per_atom": 0, "magnetic_order": "none"}, "notes_on_the_results": {"notes": ["The defect is neutral at every Fermi level, with no level found in the gap. No positive state was found to be stable in the gap. No negative state was found to be stable in the gap.", "Counting from the valence-band top, the study from r²SCAN's energies, in the same gap, has no level in the gap.", "At a charge of 0, it has 4 P at 2.64 Å and 3 Zn at 3.00 Å, where Zn had 4 P at 2.42 to 2.52 Å and 3 Zn at 2.95 Å.", "The remaining notes are on the crystal's structure and ground state.", "In r²SCAN, a gap as narrow as this crystal's is often half the real one, or less."]}, "run_times": {"this_property": ["Our DFT code, r²SCAN single point (16 atoms, 72 k-points): 12 s on 4 vCPUs (AMD EPYC).", "Our DFT code, HSE06 single point with band energies (16 atoms, 98 k-points, bands at 1 k-point): 2.2 min on 16 vCPUs (AMD EPYC).", "Our DFT code, r²SCAN single point with band energies (16 atoms, 98 k-points, bands at 4 k-points): 12 s on 4 vCPUs (AMD EPYC).", "Our DFT code, r²SCAN DFPT Γ-point phonons, permittivity and Born charges with their ground state (16 atoms, 162 k-points, further k-points of its own for the field's response): 1.8 min on 16 vCPUs (AMD EPYC).", "pydefect, finite-size charge corrections, 12 runs: 2 to 3 s each on 4 vCPUs, summing to 29 s.", "Its runs, timed or not, include those on the perfect crystal, and the semilocal search for the defect's structures."]}}